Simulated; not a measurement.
{"formula": "Pd6PtAu", "space_group": "C2/m", "property": "Bader charges", "method": {"name": "r²SCAN, with Bader's analysis of the density", "program": "our DFT code", "known_error": "In our tests on over 100 crystals, our DFT code's and VASP's mean charges of an element differed by 0.01 e in the median, and by about 0.3 e at most, in perchlorates, where our DFT code's match a calculation with all the electrons."}, "notes": ["A Bader charge is not an oxidation state: in a salt it's usually smaller, and in an alloy it also counts how the atoms share the space.", "Our own script averages the atoms' charges, and gives any maximum of the density on a bond between two like atoms of a non-metal or metalloid to those atoms.", "Electrons between the atoms, as in an electride, count as an atom's unless the density has a maximum there.", "The values leave out spin–orbit coupling.", "The remaining notes are on the crystal's structure and ground state.", "The magnetic orders were compared without spin–orbit coupling, which is strong on Pt, and can change which is lowest."], "caution": "The crystal's structure or ground state is in some doubt; see the notes after the results.", "values": {"mean_charges_e": {"Pd": 0.06, "Pt": -0.2, "Au": -0.17}, "mean_basin_volumes_Å3": {"Pd": 14.7, "Pt": 16.9, "Au": 17.2}}, "structure": {"cell": {"a": 8.822, "b": 3.936, "c": 7.873, "beta": 116.42}, "sites": [["Pd", "4i", 0.249, 0, 0.3723], ["Pd", "4i", 0.2494, 0, 0.8772], ["Pd", "4i", 0.4984, 0, 0.7546], ["Pt", "2a", 0, 0, 0], ["Au", "2c", 0, 0, 0.5]], "relaxed_in": "r²SCAN", "starting_structure": "a calculated one from the Alexandria database"}, "ground_state": {"method": "r²SCAN", "program": "our DFT code", "energy_above_hull_meV_per_atom": 8, "magnetic_order": "ferromagnetic"}, "notes_on_the_results": {"notes": ["The remaining notes are on the crystal's structure and ground state.", "DFT often gives a metal weak moments that the real one lacks, so this one's may not be real.", "Spin–orbit coupling takes the ground state's largest spin moment from 0.53 to 0.32 μB."]}, "run_times": {"this_property": ["Our DFT code, r²SCAN single point with Bader charges (8 atoms, 800 k-points, spin-polarised): 41 s on 16 vCPUs (AMD EPYC)."]}}